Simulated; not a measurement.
{"formula": "BaAu5In2", "space_group": "Immm", "property": "optical response and colour of a metal", "method": {"name": "r²SCAN", "program": "dft", "known_error": "In our tests on 21 metals, its reflectance near 633 nm missed the measured one by 4 percentage points in the median, but by 19 to 28 in copper, TiN and AuAl₂, and in an earlier test by 38 in VN."}, "notes": ["The spectrum is that of independent particles, without local fields or spin–orbit coupling. The free electrons' damping isn't calculated, but taken as 0.1 eV. The transitions between bands are smeared by 0.1 eV, and their lifetimes, which would smooth peaks and dips, are left out.", "A reflectance is a flat surface's at normal incidence, and the colour is that of its mirror reflection in daylight. They and ε are means over polarisations. The film is free-standing and has that mean ε, and the sunlight is AM1.5G. The sphere is far smaller than the wavelength, and a value for a range is a mean over photon energy.", "r²SCAN puts the filled d bands of Au too high, so any transitions from them begin too low, in a true metal by some tenths of an eV.", "The lowest plasmon is taken as the first energy at which ε₁ rises through zero with an ε₂ under 2, or under 5 if that zero is sharp. The strongest peak of energy loss can lie far higher. Over 8 eV ε₁ often grazes zero, so the plasmon can be many eV wide, and another zero could have counted. Its energy hasn't been tested against measurement."], "caution": "The crystal's structure or ground state is in some doubt; see the notes after the results.", "structure": {"cell": {"a": 4.478, "b": 7.189, "c": 11.696}, "sites": [["Ba", "2a", 0, 0, 0], ["Au", "2d", 0.5, 0, 0.5], ["Au", "8l", 0, 0.1944, 0.3754], ["In", "4j", 0.5, 0, 0.2609]], "relaxed_in": "r²SCAN", "starting_structure": "a calculated one from the Alexandria database"}, "values": {"unscreened_plasma_energy_of_free_electrons_eV": 4.95, "least_unscreened_plasma_energy_over_polarisations_eV": 4.62, "polarisation_of_plasmon_and_onset": "along b", "lowest_plasmon_eV": 10.46, "interband_onset_eV": null, "reflectance_percent": {"450 nm": 66, "550 nm": 67, "633 nm": 65, "650 nm": 65}, "permittivity_at_633_nm": {"ε1": -9.2, "ε2": 21}, "interband_ε2": {"0.5 eV": 68, "0.75 eV": 49, "1 eV": 28, "1.25 eV": 25, "1.5 eV": 23, "2 eV": 20, "3 eV": 6.1, "5 eV": 4.8}, "plasmonic_quality_−ε1/ε2_at_633_nm": 0.45, "colour_CIELAB": {"L*": 86, "a*": -3, "b*": 2, "C*": 3}, "sunlight_absorbed_by_an_opaque_piece_percent": 32, "daylight_through_a_10_nm_film_percent": 24, "width_of_hyperbolic_range_eV": 0.0, "absorption_of_a_small_sphere_in_water_um2_per_um3": {"400 to 700 nm": 23, "700 to 1350 nm": 4.9}, "mean_interband_ε2_from_800_to_2500_nm": 36}, "ground_state": {"method": "r²SCAN", "program": "dft", "energy_above_hull_meV_per_atom": 52, "magnetic_order": "none"}, "notes_on_the_results": {"notes": ["The free electrons' plasma energy is 4.95 eV (4.8 along a, 5.4 along b and 4.6 along c). The plasmon is given for light polarised along b, where the crystal conducts best. That polarisation's ε₁ first rises through zero at 4.42 eV, but with an ε₂ of 4.7 that is too damped to count as a plasmon. With such a loss a zero counts only if its width is under a fifth of its energy, and this one's width is more than that energy. The lowest zero that is sharp, or has little loss, is the plasmon at 10.46 eV.", "For light polarised along b, the ε₂ of the transitions between bands is already over 1 at 0.3 eV, the lowest energy that is looked at, so no onset is given. A clear window, in which it stays under 1 just above the plasmon, is looked for only where the plasmon lies under 5 eV.", "At 633 nm, by axis, ε is −4.8 + 23i along a, −14 + 15i along b and −8.5 + 24i along c. Depending on the polarisation, it reflects 60% along a, 72% along b and 64% along c, a contrast of 12 points.", "The absorption of a small sphere of it in water has no strong, clear peak between 0.5 and 5 eV, but rises to 92 μm² per μm³ by 5 eV. The sphere's plasmon needs ε₁ near −3.5 and a small ε₂.", "From 6.55 eV to 8 eV, the highest that is looked at, ε₁ is negative for one polarisation and positive for another, and that is the widest of several such stretches. But to count as hyperbolic it has to be larger in size than ε₂ in both, and no such range is 0.05 eV wide. Within that stretch it comes nearest at 7.87 eV, where ε is 0.15 + 2.6i along a, −0.18 + 3.0i along b and −0.03 + 2.3i along c.", "The remaining notes are on the crystal's structure and ground state.", "The crystal lies 52 meV per atom above another structure of this formula, one built by analogy with a form of BaAu₅Ge₂, in space group Pnma."]}, "run_times": {"this_property": ["r²SCAN single point with independent-particle optics (8 atoms, 320 k-points, 160-point k-mesh for the optics, 125 bands, k·p interpolation between the k-points): 2.1 min on 4 vCPUs (Intel Xeon)."]}}